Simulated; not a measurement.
{"material": "amorphous SiO₂/largely crystalline HfO₂ with an oxide layer of 75% Ba and 25% Dy", "family": "dipole layers between amorphous silica and largely crystalline hafnia", "design": {"dopant": "Ba", "codopant": "Dy", "share": 25}, "added_cations_1e14_per_cm2": {"Ba": 5.44, "Dy": 1.81}, "method": "Learned potentials made this structure. NEP89 quenched the two films, and PET-MAD relaxed them, and then, with every mass set to 25 u, melted the middle of the stack at 5000 K, held it at 3200 K for 4.5 ps, cooled it to 1400 K in 9 ps and then to 100 K, and relaxed it. r²SCAN in our DFT code at 500 eV (PAW, Γ point, dipole correction) then relaxed it for up to 12 steps, towards 0.12 eV/Å. Atoms tagged 0 stayed where the potentials put them, and those tagged 2 moved as one body. The undoped stacks' and crystalline oxides' values were calculated beforehand in our DFT code, with the same PAW files. A threshold shift is the vacuum step of a blank, which is the same stack with a layer of HfO₂, less this stack's. The learned potential is poor for open 4f shells, so it melted Y in place of Dy, and only the DFT relaxation tells the two apart. There Dy is trivalent, with its 4f electrons held in the core, so their levels are left out of the gap.", "check_against_measurements": "This method missed its check: for six elements, differences between mean shifts were 0.32 V off, where 0.25 was allowed and predicting no change gives 0.44. That supports a large change's direction, and not its size. The other quantities are unchecked. No measured shift was compared for Ba. Measured with Dy alone, in other stacks: about −0.25 V from a 1 nm cap, of which an unknown share reached the interface (Van Elshocht et al., Journal of Vacuum Science and Technology B 27, 209, 2009).", "limits": "There is no silicon channel, gate metal or fixed charge, and the layer was put at the interface by hand. The potentials have no explicit long-range electrostatics. PET-MAD's energies favour large dipoles more than r²SCAN's do, so it probably exaggerates differences between layers. The slab's free faces can set its gap. The melt's height is fixed by an assumed volume for each oxide, which the added thickness mostly repeats.", "note": "This is one small glass. Its step scatters from glass to glass by 0.6 to 1.2 V, depending on the layer, so only the mean of many is a prediction. A state's shares are as our DFT code divides it among the atoms, and another division would give other shares.", "caution": "Some of these results are doubtful; see the notes after them.", "zero_of_the_shifts": "The blank only adds HfO₂ to HfO₂, which should shift nothing, yet its vacuum step lies 0.26 ± 0.05 V from that of the stack with no layer, for an unknown cause. So the zero of these shifts is unsure by about that much, and those from the blank were mostly more negative than the measured ones.", "threshold_shift_of_all_cells_V": {"mean": -1.202, "standard_error": 0.08, "cells": 128, "mean_from_the_stack_with_no_layer": -0.937}, "r2SCAN": {"vacuum_step_hafnia_less_silica_eV": 0.563, "slab_gap_eV": 3.326, "highest_filled_state_shares": {"Si": 0.0, "O": 0.95, "Hf": 0.04, "Dy": 0.01, "Ba": 0.01}, "lowest_empty_state_shares": {"Si": 0.24, "O": 0.68, "Hf": 0.01, "Dy": 0.01, "Ba": 0.07}, "threshold_shift_V": -1.829, "largest_force_left_eV_per_angstrom": 0.268, "dopants": {"Ba": {"effective_coordination_number": 5.32, "oxygen_bond_angstrom": 2.701, "share_of_its_oxygens_on_Si": 0.52, "share_of_its_oxygens_on_Hf": 0.57}, "Dy": {"effective_coordination_number": 5.86, "oxygen_bond_angstrom": 2.282, "share_of_its_oxygens_on_Si": 0.42, "share_of_its_oxygens_on_Hf": 0.58}}, "Si_O_Si_bridges": 41, "oxygens_on_one_Si": 13, "O_O_bonds": 0}, "structure_from_the_learned_potentials": {"cell_angstrom": [10.5, 10.5, 30.0], "elements": "Si O Si O O O O O O Si O O Si O O O Si O O O Si O O O Si O O O O O Si O Si Si Si Si Si Si O O O O O Si Si O O O Si O O Si O Si Si O O Si O Si O O O O Si O O O O O Si O O O O Hf O O O O Hf O O Hf O Hf Hf O O O O O Hf O Hf O Hf O Hf Hf Hf O Hf O Hf O Hf O Hf O O Hf O O Hf O Hf O O O O O O Hf Hf Hf Hf O O O O Hf O O O O O O O O O Hf O O O Dy O Ba O O O Dy Ba Ba Ba O Ba O O Ba O", "tags": "11010110011110111000000011111010111100011100100100101001100110111001000112222112122212121111211211121212221122211211221112111221122222221111221211111111111111111", "positions_angstrom": [[4.61, 3.163, 16.425], [7.636, 2.197, 10.638], [9.562, 9.841, 6.706], [0.542, 7.762, 14.937], [8.583, 8.67, 6.097], [9.769, 3.933, 11.851], [1.246, 2.863, 12.541], [3.155, 3.699, 8.261], [9.185, 4.072, 6.001], [2.112, 6.746, 11.302], [1.711, 10.013, 10.293], [9.844, 9.67, 11.577], [7.224, 7.352, 9.854], [2.905, 9.26, 7.993], [6.25, 8.147, 10.856], [5.549, 3.456, 9.801], [2.979, 9.2, 9.623], [1.441, 1.63, 7.696], [7.373, 2.01, 6.18], [2.531, 6.176, 7.71], [7.741, 3.559, 6.632], [5.068, 5.57, 7.99], [2.299, 7.861, 5.77], [6.284, 1.317, 8.452], [0.981, 9.616, 11.674], [1.211, 2.963, 9.976], [8.734, 7.412, 10.511], [6.632, 1.981, 13.281], [9.063, 5.864, 15.048], [8.574, 0.166, 7.722], [5.428, 4.891, 10.57], [7.752, 3.458, 8.287], [5.496, 9.448, 11.472], [6.821, 2.599, 9.312], [7.534, 1.444, 12.078], [9.537, 8.067, 11.723], [7.122, 0.737, 7.195], [2.515, 6.272, 6.093], [0.587, 4.054, 7.716], [4.347, 9.796, 10.307], [4.633, 1.578, 16.034], [3.906, 5.417, 10.127], [2.121, 0.061, 5.792], [1.067, 1.28, 6.127], [10.079, 2.786, 13.064], [4.037, 5.784, 5.616], [10.129, 0.573, 5.793], [2.72, 7.653, 10.09], [3.575, 5.255, 8.545], [0.416, 9.106, 7.217], [9.102, 1.519, 12.656], [7.108, 8.424, 6.796], [10.075, 3.123, 14.602], [5.492, 5.781, 6.43], [1.964, 9.177, 6.667], [2.946, 6.744, 12.628], [4.837, 9.144, 12.903], [1.657, 3.068, 8.432], [7.347, 8.009, 8.356], [0.797, 3.846, 11.261], [6.685, 5.831, 10.057], [6.373, 9.893, 6.637], [1.74, 9.92, 13.01], [1.366, 5.34, 10.981], [9.468, 7.395, 14.776], [0.985, 2.749, 5.418], [1.237, 5.369, 5.545], [3.103, 3.746, 16.741], [6.233, 7.219, 6.164], [6.572, 4.59, 6.104], [0.334, 4.105, 6.115], [5.36, 4.65, 12.128], [5.705, 6.842, 18.529], [2.319, 8.286, 22.761], [0.556, 3.352, 24.576], [4.068, 7.172, 23.048], [5.814, 5.765, 22.562], [10.054, 4.141, 19.741], [3.156, 6.538, 15.538], [7.572, 0.545, 24.513], [5.562, 10.41, 20.668], [4.064, 3.356, 24.575], [0.563, 0.543, 24.519], [4.062, 1.921, 23.05], [5.792, 0.967, 18.956], [0.568, 7.169, 23.055], [9.121, 5.816, 20.104], [7.56, 3.355, 24.572], [4.087, 7.175, 20.916], [8.359, 0.731, 16.53], [2.295, 0.726, 18.234], [6.398, 9.391, 17.559], [9.311, 4.505, 24.15], [7.442, 1.938, 21.013], [5.834, 6.152, 20.404], [2.307, 0.508, 22.565], [9.307, 2.412, 20.236], [2.275, 2.969, 19.604], [7.725, 0.322, 18.331], [2.31, 4.504, 24.15], [9.532, 9.217, 20.371], [5.812, 3.036, 22.755], [2.492, 7.986, 19.872], [4.061, 5.796, 24.516], [0.558, 1.918, 23.048], [4.075, 8.604, 24.576], [7.454, 7.607, 17.424], [0.102, 7.274, 20.585], [5.813, 4.506, 24.144], [7.568, 8.605, 24.574], [5.819, 8.288, 22.753], [4.235, 7.307, 16.927], [8.615, 6.165, 18.226], [9.311, 5.765, 22.569], [3.315, 4.273, 18.782], [7.877, 2.479, 18.619], [9.321, 9.757, 24.145], [9.322, 8.286, 22.761], [4.728, 4.446, 20.22], [6.075, 7.106, 16.015], [1.092, 9.565, 20.161], [0.573, 8.601, 24.582], [7.295, 4.61, 20.237], [6.134, 2.975, 19.792], [2.291, 1.013, 20.201], [7.564, 1.921, 23.044], [5.821, 9.754, 24.145], [7.621, 7.106, 20.916], [5.224, 3.438, 17.945], [5.816, 0.512, 22.562], [7.559, 5.797, 24.522], [7.568, 7.172, 23.049], [4.065, 0.545, 24.518], [2.309, 3.033, 22.764], [9.317, 0.511, 22.558], [2.305, 5.76, 22.566], [7.439, 9.773, 20.387], [4.318, 1.677, 20.894], [2.991, 8.536, 18.04], [5.422, 3.962, 15.286], [0.562, 5.794, 24.527], [2.32, 9.754, 24.15], [3.781, 9.695, 20.161], [9.31, 3.039, 22.756], [4.094, 9.072, 15.811], [2.869, 8.297, 14.13], [2.661, 6.143, 18.65], [6.491, 6.044, 13.813], [8.937, 7.682, 13.163], [8.95, 8.843, 18.485], [6.773, 10.497, 11.682], [4.16, 10.476, 17.566], [4.216, 2.662, 13.247], [1.044, 5.192, 15.945], [8.018, 3.341, 16.154], [0.552, 1.754, 21.012], [6.554, 10.082, 14.89], [8.542, 8.344, 15.725], [9.545, 0.596, 19.325], [0.275, 10.039, 16.943], [0.722, 7.786, 11.614]]}, "structure_after_r2SCAN": {"cell_angstrom": [10.5, 10.5, 30.0], "elements": "Si O Si O O O O O O Si O O Si O O O Si O O O Si O O O Si O O O O O Si O Si Si Si Si Si Si O O O O O Si Si O O O Si O O Si O Si Si O O Si O Si O O O O Si O O O O O Si O O O O Hf O O O O Hf O O Hf O Hf Hf O O O O O Hf O Hf O Hf O Hf Hf Hf O Hf O Hf O Hf O Hf O O Hf O O Hf O Hf O O O O O O Hf Hf Hf Hf O O O O Hf O O O O O O O O O Hf O O O Dy O Ba O O O Dy Ba Ba Ba O Ba O O Ba O", "tags": "11010110011110111000000011111010111100011100100100101001100110111001000112222112122212121111211211121212221122211211221112111221122222221111221211111111111111111", "positions_angstrom": [[4.269, 4.022, 16.384], [7.682, 2.169, 10.545], [9.562, 9.841, 6.706], [0.517, 8.404, 14.75], [8.583, 8.67, 6.097], [9.578, 4.04, 11.579], [1.032, 3.216, 12.6], [3.155, 3.699, 8.261], [9.185, 4.072, 6.001], [1.856, 7.012, 11.398], [1.604, 10.174, 10.063], [9.718, 10.038, 11.326], [7.136, 7.432, 9.874], [2.905, 9.26, 7.993], [6.029, 8.209, 10.749], [5.572, 3.501, 9.84], [2.921, 9.313, 9.616], [1.441, 1.63, 7.696], [7.373, 2.01, 6.18], [2.531, 6.176, 7.71], [7.741, 3.559, 6.632], [5.068, 5.57, 7.99], [2.299, 7.861, 5.77], [6.284, 1.317, 8.452], [0.843, 9.954, 11.463], [1.245, 3.105, 9.999], [8.574, 7.644, 10.622], [6.36, 2.071, 13.017], [9.11, 6.503, 15.046], [8.574, 0.166, 7.722], [5.428, 4.957, 10.584], [7.752, 3.458, 8.287], [5.415, 9.568, 11.407], [6.802, 2.62, 9.298], [7.431, 1.51, 11.995], [9.352, 8.491, 11.725], [7.122, 0.737, 7.195], [2.515, 6.272, 6.093], [0.587, 4.054, 7.716], [4.264, 9.977, 10.267], [4.159, 2.442, 15.976], [3.896, 5.453, 10.113], [2.121, 0.061, 5.792], [1.067, 1.28, 6.127], [9.801, 3.098, 12.98], [4.037, 5.784, 5.616], [10.129, 0.573, 5.793], [2.641, 7.813, 10.218], [3.575, 5.255, 8.545], [0.416, 9.106, 7.217], [8.928, 1.714, 12.721], [7.108, 8.424, 6.796], [9.676, 3.695, 14.424], [5.492, 5.781, 6.43], [1.964, 9.177, 6.667], [2.588, 6.997, 12.786], [4.731, 9.266, 12.822], [1.657, 3.068, 8.432], [7.347, 8.009, 8.356], [0.668, 4.037, 11.198], [6.676, 5.894, 10.038], [6.373, 9.893, 6.637], [1.646, 10.405, 12.72], [1.214, 5.568, 11.004], [9.426, 8.05, 14.793], [0.985, 2.749, 5.418], [1.237, 5.369, 5.545], [2.778, 4.681, 16.649], [6.233, 7.219, 6.164], [6.572, 4.59, 6.104], [0.334, 4.105, 6.115], [5.351, 4.832, 12.144], [5.49, 7.616, 18.404], [1.928, 9.179, 22.703], [0.165, 4.245, 24.518], [3.677, 8.065, 22.99], [5.423, 6.658, 22.504], [9.672, 4.942, 19.867], [3.326, 7.314, 15.446], [7.181, 1.438, 24.455], [5.21, 11.302, 20.62], [3.673, 4.249, 24.516], [0.172, 1.436, 24.461], [3.671, 2.814, 22.991], [5.432, 1.811, 18.863], [0.177, 8.062, 22.996], [8.765, 6.623, 20.167], [7.169, 4.248, 24.514], [3.783, 8.092, 20.846], [8.046, 1.501, 16.502], [1.954, 1.52, 18.157], [6.053, 10.141, 17.51], [8.92, 5.398, 24.091], [7.006, 2.767, 20.961], [5.471, 7.0, 20.343], [1.916, 1.402, 22.506], [8.906, 3.203, 20.234], [1.926, 3.782, 19.473], [7.364, 1.149, 18.295], [1.919, 5.397, 24.091], [9.18, 10.053, 20.396], [5.421, 3.93, 22.696], [2.192, 8.816, 19.777], [3.67, 6.689, 24.457], [0.167, 2.812, 22.989], [3.683, 9.497, 24.518], [7.344, 8.383, 17.466], [-0.356, 8.152, 20.632], [5.422, 5.399, 24.085], [7.177, 9.498, 24.516], [5.428, 9.182, 22.694], [4.298, 8.32, 16.774], [8.312, 6.87, 18.233], [8.92, 6.658, 22.51], [2.843, 5.2, 18.711], [7.527, 3.3, 18.598], [8.93, 10.65, 24.087], [8.931, 9.18, 22.702], [4.311, 5.346, 20.097], [6.118, 8.018, 15.859], [0.736, 10.375, 20.021], [0.182, 9.494, 24.523], [6.894, 5.448, 20.233], [5.707, 3.838, 19.74], [1.932, 1.856, 20.13], [7.172, 2.814, 22.985], [5.43, 10.647, 24.086], [7.236, 7.969, 20.858], [4.887, 4.303, 17.873], [5.424, 1.405, 22.504], [7.168, 6.69, 24.463], [7.177, 8.065, 22.99], [3.674, 1.438, 24.459], [1.918, 3.926, 22.706], [8.926, 1.404, 22.5], [1.913, 6.654, 22.508], [7.071, 10.627, 20.32], [3.979, 2.584, 20.816], [2.879, 9.262, 17.949], [5.155, 4.688, 15.203], [0.171, 6.687, 24.468], [1.928, 10.647, 24.091], [3.436, 10.611, 20.068], [8.919, 3.932, 22.698], [3.899, 9.984, 15.612], [2.71, 8.929, 14.062], [2.016, 6.969, 18.927], [5.835, 6.734, 13.747], [8.778, 8.341, 13.208], [8.619, 9.647, 18.495], [6.774, 10.502, 11.61], [3.844, 11.332, 17.509], [4.11, 2.942, 13.328], [1.17, 5.71, 14.924], [7.888, 4.349, 16.291], [0.194, 2.579, 20.95], [6.557, 10.623, 14.894], [8.626, 9.017, 15.82], [9.178, 1.412, 19.281], [-0.005, 10.809, 17.036], [0.532, 8.119, 11.589]]}, "notes_on_the_results": {"known_limit": "Where our DFT code holds a lanthanide's 4f shell in the core, it uses pslibrary's PAW files with an added f projector. That projector was set by agreement with VASP, so a repeat in VASP isn't wholly independent. "}, "run_times": ["melt and quench of 2 cells with the learned potential PET-MAD, 64 runs (161 atoms): 2,192 to 5,043 s each on 4 vCPUs (AMD EPYC, Intel Xeon).", "r²SCAN relaxation in our DFT code, 128 runs (161 atoms): 113 to 1,314 s each on 16 vCPUs (AMD EPYC, Intel Xeon).", "HSE06 single point in our DFT code, 4 runs (161 atoms): 537 to 1,134 s each on 16 vCPUs (AMD EPYC, Intel Xeon)."]}